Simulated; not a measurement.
{"formula": "CuMgIn4S8", "space_group": "R3m", "property": "plasma frequency and Fermi velocity", "method": {"name": "r²SCAN", "program": "The DFT code and BoltzTraP2 26.3.1", "known_error": "In our tests on 28 metals, its plasma frequencies missed the measured ones by 13% in the median and were mostly too high, most of all in the magnets Fe and FeSn, at 1.7 and 2.6 times the measured."}, "notes": ["BoltzTraP2 interpolated the bands from 85 irreducible k-points. The sums over the Fermi surface are at 300 K, without spin–orbit coupling. The plasma frequency is Drude's, unscreened. All electrons are taken to have one mean free path λ, which isn't calculated. Correlations that make electrons heavier are left out.", "These are the figures of the magnetic order that is given, and can change much with that order.", "The remaining notes are on the crystal's structure and ground state.", "r²SCAN can give a metal moments that are too large, or that the real one lacks, and can choose the wrong order."], "values": {"plasma_frequency_eV": 1.23, "rms_fermi_velocity_1e5_m_per_s": 1.92, "resistivity_times_mean_free_path_1e-16_ohm_m2": 68.3, "lowest_plasma_frequency_eV": 1.14, "highest_plasma_frequency_eV": 1.27, "resistivity_times_mean_free_path_along_best_axis_1e-16_ohm_m2": 64.7, "resistivity_times_mean_free_path_along_worst_axis_1e-16_ohm_m2": 77.0, "spin_polarisation_of_current_percent": -100}, "structure": {"cell": {"a": 7.565, "c": 18.306}, "sites": [["Cu", "3a", 0, 0, 0], ["Mg", "3a", 0, 0, 0.3751], ["In", "3a", 0, 0, 0.7606], ["In", "9b", 0.1616, 0.8384, 0.2148], ["S", "3a", 0, 0, 0.1294], ["S", "3a", 0, 0, 0.6238], ["S", "9b", 0.1526, 0.8474, 0.4644], ["S", "9b", 0.1702, 0.8298, 0.9628]], "relaxed_in": "r²SCAN", "starting_structure": "a calculated one from the Alexandria database"}, "ground_state": {"method": "r²SCAN", "program": "dft", "energy_above_hull_meV_per_atom": 48, "magnetic_order": "ferromagnetic"}, "notes_on_the_results": {"notes": ["The plasma frequency is 1.27 eV in the ab plane and 1.14 along c, with a root mean square of 1.23.", "The resistivity times λ is 64.7 × 10⁻¹⁶ Ω m² in the ab plane and 77.0 along c, with a harmonic mean of 68.3.", "The mean plasma frequency is 0.05 eV for the majority spin and 1.23 eV for the minority spin, which add in squares. In these sums the two spins have 0.00 and 0.34 states per eV and atom. With one relaxation time, the current's spin polarisation is 100%, in favour of the minority spin.", "The remaining notes are on the crystal's structure and ground state.", "The ground state's Fermi level lies about 0.2 eV below a gap of about 1.0 eV, with 1 hole between them for every 14 atoms."]}, "run_times": {"this_property": ["r²SCAN single point with band energies, 3 runs (14 atoms, 400 k-points, spin-polarised): from 37 s (bands at 32 k-points) to 89 s (bands at 320 k-points) on 16 vCPUs (AMD EPYC), summing to 2.9 min.", "BoltzTraP2, band interpolation and Boltzmann transport, 2 runs (14 atoms, 12 bands): 3 s (32 irreducible k-points) and 3 s (85 irreducible k-points) on 4 vCPUs (Intel Xeon).", "Together these used 46 vCPU-minutes."]}}